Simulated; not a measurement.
{"formula": "Si3N4", "space_group": "P31c", "property": "a dopant's or impurity's charge states, levels and formation energy", "of": {"defect": "interstitial Au"}, "series": ["Guests between the atoms in Si3N4 (P31c)", "Au between the atoms in different crystals"], "results": {"r²SCAN": {"method": {"name": "r²SCAN supercell at one k-point, searched from several starting structures in PBEsol, corrected for its size, and set against HSE06's band edges, with the energies of the states that are stable or nearly so from a larger supercell of 168 atoms", "program": "VASP 6.6.1 for the supercells and the alignment of the band edges, and our DFT code for the host's permittivities, gap in HSE06 and competing phases, with our own scripts for the search, the relaxations and the size correction", "known_error": "As it's run here, against 10 measured levels of interstitials (all in Si or Ge), this method was 0.08 eV off on average, or 7% of the gap (18% at worst), where guessing mid-gap is 27% off. Any that it didn't find in the gap (2) count as at its edge. That passed our mark. As it's run here, against 33 measured levels of 4d and 5d metals on a site (21 in Si or Ge), this method was 0.18 eV off on average, or 14% of the gap (35% at worst), and mostly too high, where guessing mid-gap is 26% off. Any that it didn't find in the gap (5) count as at its edge. That passed our mark. The tests of the method as it's run here weren't blind: the calculation, and our rules for which values count, were refined after results on those cases had been seen, though nothing was fitted to them. Formation energies were checked only for 8 interstitial 3d metals in Si, and were 0.43 eV (16%) from measured ones on average, and mostly too low.", "formation_energies": "They are VASP's, all lowered by 0.01 eV, which is our DFT code's difference from it on single points at a charge of +1, each with its own elements. That is because VASP's PAW files here are lighter. At a charge of −5 the shifted energy still lies about 0.13 eV above our DFT code's."}, "values": {"host_band_gap_in_HSE06_eV": 6.13, "stable_charges": [1, 0, -1, -3, -5], "further_charges_may_be_stable": true, "transition_levels": [{"charges": "+1/0", "above_valence_band_eV": 3.56, "below_conduction_band_eV": 2.57}, {"charges": "0/-1", "above_valence_band_eV": 3.87, "below_conduction_band_eV": 2.26}, {"charges": "-1/-3", "above_valence_band_eV": 5.96, "below_conduction_band_eV": 0.17}, {"charges": "-3/-5", "above_valence_band_eV": 6.02, "below_conduction_band_eV": 0.11}], "formation_energy_with_fermi_level_at_valence_band_top_eV": {"+1": 1.0, "0": 4.56, "-1": 8.43, "-2": 14.58, "-3": 20.34, "-4": 26.43, "-5": 32.38}, "formation_energy_with_fermi_level_in_mid_gap_eV": 4.07, "growth_for_these_energies": {"favours_the_defect": "most", "chemical_potentials_from_elements_at_0_K_eV": {"Au": 0.0}, "in_equilibrium_with": ["elemental Au"]}, "unpaired_electrons": {"+1": 0, "0": 1, "-1": 0, "-3": 0, "-5": 0}, "capture_of_a_carrier": {"charge_before": 0, "captures": "hole", "zero_phonon_line_eV": 3.56, "relaxation_energy_eV": 0.82, "mean_phonon_energy_meV": 72, "huang_rhys_factor": 11.4, "classical_barrier_to_nonradiative_capture_eV": 2.26, "emission_peak_if_radiative_eV": 2.73, "emission_width_at_300_K_eV": 0.61}}, "bader_charges": {"method": "Bader's partition of r²SCAN's density in our DFT code, on VASP's structures and spins, in units of e. They are usually much smaller than formal charges.", "by_the_cell's_charge": {"+1": {"guest": 0.35, "nearest_neighbours": [{"element": "N", "count": 7, "mean_charge": -2.35, "in_the_perfect_crystal": -2.41}]}, "0": {"guest": -0.17, "nearest_neighbours": [{"element": "Si", "count": 3, "mean_charge": 3.19, "in_the_perfect_crystal": 3.21}, {"element": "N", "count": 7, "mean_charge": -2.38, "in_the_perfect_crystal": -2.41}]}, "−1": {"guest": -0.68, "nearest_neighbours": [{"element": "Si", "count": 6, "mean_charge": 3.18, "in_the_perfect_crystal": 3.21}, {"element": "N", "count": 10, "mean_charge": -2.4, "in_the_perfect_crystal": -2.41}]}, "−3": {"guest": -0.73, "nearest_neighbours": [{"element": "Si", "count": 3, "mean_charge": 3.06, "in_the_perfect_crystal": 3.21}, {"element": "N", "count": 5, "mean_charge": -2.4, "in_the_perfect_crystal": -2.41}]}, "−5": {"guest": -0.69, "nearest_neighbours": [{"element": "Si", "count": 4, "mean_charge": 2.37, "in_the_perfect_crystal": 3.21}, {"element": "N", "count": 9, "mean_charge": -2.4, "in_the_perfect_crystal": -2.41}]}}}, "second_code": {"method": "Our DFT code repeated the stable states in r²SCAN as single points on VASP's structures and spins, with its own PAW files and its own energies of the elements. It then searched each for a lower electronic state, with the spin free and the atoms held. The structures, the band edges, any change in a larger supercell and any hydrogen-like estimate are taken from the first calculation, so those aren't checked.", "levels_above_valence_band": {"(+1/0)": {"VASP_eV": 3.56, "dft_eV": 3.57, "difference_as_percent_of_the_gap": 0.2}, "(0/−1)": {"VASP_eV": 3.87, "dft_eV": 3.87, "difference_as_percent_of_the_gap": 0.0}, "(−1/−3)": {"VASP_eV": 5.96, "dft_eV": 5.92, "difference_as_percent_of_the_gap": -0.7}, "(−3/−5)": {"VASP_eV": 6.02, "dft_eV": 5.99, "difference_as_percent_of_the_gap": -0.5}}, "formation_energy_from_the_elements_in_mid_gap": {"VASP_eV": 4.08, "dft_eV": 4.07, "difference_as_percent": -0.3}, "search_by_charge": {"+1": "It found no state more than 0.05 eV lower.", "0": "It found no state more than 0.05 eV lower.", "−1": "It found no state more than 0.05 eV lower.", "−3": "It found no state more than 0.05 eV lower.", "−5": "It found no state more than 0.05 eV lower."}}, "g0w0": {"method": "Our DFT code ran G₀W₀ from r²SCAN, without spin–orbit coupling, on the host's own cell, with a k-mesh of 3×2×2, and on the defect's closed shells, with the supercell's 84 sites and one k-point. A closed shell's quasiparticle gives the level with the atoms held, and our own code corrects that for the cell's size, taking its charge as a point. VASP's energy of the relaxation that follows is added where an electron leaves, and subtracted where one arrives. A level that takes several electrons at once is the mean of its steps. These levels weren't converged in the cell's size or checked against measurements, and a d or f level can depend strongly on the functional from which G₀W₀ starts.", "host's_gap_eV": 6.94, "levels": {"(+1/0)": {"r²SCAN's_level_as_percent_of_HSE06's_gap": 58, "G₀W₀'s_level_above_its_valence_band_eV": 3.85, "as_percent_of_its_gap": 55, "steps": [{"from_charge": 1, "to_charge": 0, "G₀W₀'s_level_with_the_atoms_held_eV": 4.7, "r²SCAN's_relaxation_energy_eV": 0.86, "change_in_a_larger_supercell_eV": 0.01}]}, "(0/−1)": {"r²SCAN's_level_as_percent_of_HSE06's_gap": 63, "G₀W₀'s_level_above_its_valence_band_eV": 4.12, "as_percent_of_its_gap": 59, "steps": [{"from_charge": -1, "to_charge": 0, "G₀W₀'s_level_with_the_atoms_held_eV": 3.35, "r²SCAN's_relaxation_energy_eV": 0.75, "change_in_a_larger_supercell_eV": 0.01}]}, "(−1/−3)": {"r²SCAN's_level_as_percent_of_HSE06's_gap": 97, "G₀W₀'s_level_above_its_valence_band_eV": 6.38, "as_percent_of_its_gap": 92, "steps": [{"from_charge": -1, "to_charge": -2, "G₀W₀'s_level_with_the_atoms_held_eV": 7.41, "r²SCAN's_relaxation_energy_eV": 0.72, "change_in_a_larger_supercell_eV": 0.04}, {"from_charge": -3, "to_charge": -2, "G₀W₀'s_level_with_the_atoms_held_eV": 4.11, "r²SCAN's_relaxation_energy_eV": 1.86, "change_in_a_larger_supercell_eV": 0.05}]}, "(−3/−5)": {"r²SCAN's_level_as_percent_of_HSE06's_gap": 98, "G₀W₀'s_level_above_its_valence_band_eV": 6.47, "as_percent_of_its_gap": 93, "steps": [{"from_charge": -3, "to_charge": -4, "G₀W₀'s_level_with_the_atoms_held_eV": 7.73, "r²SCAN's_relaxation_energy_eV": 1.29, "change_in_a_larger_supercell_eV": 0.15}, {"from_charge": -5, "to_charge": -4, "G₀W₀'s_level_with_the_atoms_held_eV": 5.48, "r²SCAN's_relaxation_energy_eV": 0.74, "change_in_a_larger_supercell_eV": 0.13}]}}}}, "HSE06": {"method": {"name": "HSE06 supercell at one k-point, with the atoms relaxed from where r²SCAN left them after a search in PBEsol, and corrected for its size, with r²SCAN's changes of energy in a larger supercell of 168 atoms", "program": "Our DFT code, after the semilocal runs in VASP 6.6.1, with our own scripts for the search, the relaxations and the size correction", "known_error": "As it's run here, against 9 measured levels of interstitials (all in Si or Ge), this method was 0.13 eV off on average, or 12% of the gap (28% at worst), where guessing mid-gap is 26% off. Any that it didn't find in the gap (2) count as at its edge. That missed our pass mark, since it lacked over a fifth of the levels. It gave no value for 1 more. As it's run here, against 33 measured levels of 4d and 5d metals on a site (21 in Si or Ge), this method was 0.12 eV off on average, or 10% of the gap (32% at worst), and mostly too high, where guessing mid-gap is 26% off. Any that it didn't find in the gap (6) count as at its edge. That passed our mark. The tests of the method as it's run here weren't blind: the calculation, and our rules for which values count, were refined after results on those cases had been seen, though nothing was fitted to them."}, "values": {"host_band_gap_eV": 6.13, "stable_charges": [1, 0, -1, -3, -5], "further_charges_may_be_stable": true, "transition_levels": [{"charges": "+1/0", "above_valence_band_eV": 3.63, "below_conduction_band_eV": 2.5}, {"charges": "0/-1", "above_valence_band_eV": 3.89, "below_conduction_band_eV": 2.24}, {"charges": "-1/-3", "above_valence_band_eV": 5.81, "below_conduction_band_eV": 0.32}, {"charges": "-3/-5", "above_valence_band_eV": 5.93, "below_conduction_band_eV": 0.21}], "capture_of_a_carrier": {"charge_before": 0, "captures": "hole", "zero_phonon_line_eV": 3.63, "relaxation_energy_eV": 0.88, "mean_phonon_energy_meV": 75, "huang_rhys_factor": 11.7, "classical_barrier_to_nonradiative_capture_eV": 2.15, "emission_peak_if_radiative_eV": 2.75, "emission_width_at_300_K_eV": 0.64}}}, "DD-RSH-CAM": {"method": {"name": "DD-RSH-CAM supercell at one k-point, with the atoms relaxed from where r²SCAN left them after a search in PBEsol, and corrected for its size, with r²SCAN's changes of energy in a larger supercell of 168 atoms", "program": "Our DFT code, after the semilocal runs in VASP 6.6.1, with our own scripts for the search, the relaxations and the size correction", "known_error": "As it's run here, against 9 measured levels of interstitials (all in Si or Ge), this method was 0.23 eV off on average, or 20% of the gap (54% at worst), and mostly too high, where guessing mid-gap is 26% off. Any that it didn't find in the gap (2) count as at its edge. That missed our pass mark, since it lacked over a fifth of the levels. It gave no value for 1 more. As it's run here, against 31 measured levels of 4d and 5d metals on a site (21 in Si or Ge), this method was 0.17 eV off on average, or 13% of the gap (32% at worst), and mostly too high, where guessing mid-gap is 25% off. Any that it didn't find in the gap (6) count as at its edge. That passed our mark. It gave no value for 2 more. The tests of the method as it's run here weren't blind: the calculation, and our rules for which values count, were refined after results on those cases had been seen, though nothing was fitted to them."}, "values": {"host_band_gap_eV": 7.26, "stable_charges": [1, 0, -1, -3, -5], "further_charges_may_be_stable": true, "transition_levels": [{"charges": "+1/0", "above_valence_band_eV": 4.47, "below_conduction_band_eV": 2.8}, {"charges": "0/-1", "above_valence_band_eV": 4.77, "below_conduction_band_eV": 2.49}, {"charges": "-1/-3", "above_valence_band_eV": 6.55, "below_conduction_band_eV": 0.71}, {"charges": "-3/-5", "above_valence_band_eV": 6.67, "below_conduction_band_eV": 0.59}], "capture_of_a_carrier": {"charge_before": 0, "captures": "hole", "zero_phonon_line_eV": 4.47, "relaxation_energy_eV": 0.84, "mean_phonon_energy_meV": 77, "huang_rhys_factor": 10.9, "classical_barrier_to_nonradiative_capture_eV": 3.9, "emission_peak_if_radiative_eV": 3.62, "emission_width_at_300_K_eV": 0.63}}}}, "agreement": "The functionals r²SCAN, HSE06 and DD-RSH-CAM agree that this defect can turn positive (a donor level) or negative (an acceptor level), and that it is stable at a charge of +1, 0, −1, −3 and −5. A level counts here however deep it is, and needn't dope the crystal. Further charges may be stable in each. Of the levels that can be compared, (−1/−3) differs most: r²SCAN, HSE06 and DD-RSH-CAM put it 97%, 95% and 90% of the way up their gaps, and differ by 7% of the gap. These results aren't independent: the hybrids start from r²SCAN's structures and spins, or from each other's, and try no other charge, and r²SCAN takes HSE06's band edges.", "formation_energy_from_the_elements_in_mid_gap": {"about": "The guest comes from its element at 0 K, and any atom that it replaces returns to its own, so no compound limits their chemical potentials. The Fermi level is in the middle of HSE06's gap, and each method has its own lowest charge there. The elements have r²SCAN's structures and magnetic orders in each method, but for weak moments and moves worth under 0.05 eV, and any change that r²SCAN found in a larger supercell is added in each. Unless it's noted otherwise, the r²SCAN and rev-vdW-DF2 values are VASP's, shifted by our DFT code's difference from it on single points in r²SCAN. The HSE06 value comes from the same code and supercells as its levels, with no dispersion forces. The rev-vdW-DF2 value comes from single points in VASP on r²SCAN's structures and spins, at each charge within 0.5 eV of the lowest in r²SCAN. HSE06's and rev-vdW-DF2's formation energies haven't been checked against measurements.", "r²SCAN": {"program": "VASP, shifted towards our DFT code", "charge": 1, "energy_eV": 4.07}, "HSE06": {"program": "our DFT code", "charge": 1, "energy_eV": 4.08, "by_charge_with_fermi_level_at_valence_band_top_eV": {"+1": 1.01, "0": 4.64, "−1": 8.53, "−3": 20.15, "−5": 32.01}}, "rev-vdW-DF2": {"program": "VASP, shifted towards our DFT code", "charge": 1, "energy_eV": 3.85}, "agreement": {"on_the_sign": "they agree", "spread_eV": 0.23, "spread_as_percent_of_the_mean_size": 6}}, "explaining_quantities": {"about": "These are for the first supercell, and the charges that came out stable, except those whose energy is only an estimate. Each functional relaxes from the last one's structure, and stops once it's predicted to gain under 8 meV more (16 in r²SCAN, after its first step), so distances may be a few hundredths of an Å off its own minimum, or still the last one's. One k-point can split bonds that should be equal, by as much as 6% for a soft centre in a narrow gap, and so a splitting of that size doesn't show a real distortion. A guest's move off its site may be false too. Orbitals are Kohn–Sham ones at the supercell's one k-point, which misses the band edges, and count from that functional's own valence-band top with no correction for the cell's charge, so they aren't transition levels. The nearest atoms needn't all be bonded.", "host_band_edges_on_r²SCAN's_structure_with_the_mean_potentials_aligned": {"r²SCAN": {"valence_band_top_eV": 0.0, "conduction_band_bottom_eV": 5.33}, "HSE06": {"valence_band_top_eV": -0.71, "conduction_band_bottom_eV": 5.42}}, "host_static_permittivity_in_r²SCAN_principal_values": [7.6, 7.8, 7.8], "r²SCAN": {"moments_and_shares": "within VASP's atomic spheres", "by_charge": {"+1": {"nearest_atoms_Å": {"N": [2.24, 2.66, 2.66, 2.66, 2.72, 2.72, 2.72]}, "largest_move_of_a_host_atom_Å": 0.05, "the_cell's_moment_μB": 0, "highest_filled_orbital": {"eV": -0.03, "percent_on_the_guest": 41}, "lowest_empty_orbital": {"eV": 3.47, "percent_on_the_guest": 58}}, "0": {"nearest_atoms_Å": {"N": [2.41, 2.76, 2.76, 2.76, 2.78, 2.78, 2.78], "Si": [2.8, 2.8, 2.8]}, "largest_move_of_a_host_atom_Å": 0.14, "the_cell's_moment_μB": 1, "moment_on_the_guest_μB": 0.36, "highest_filled_orbital": {"eV": 2.68, "percent_on_the_guest": 56}, "lowest_empty_orbital": {"eV": 3.37, "percent_on_the_guest": 58}}, "-1": {"nearest_atoms_Å": {"N": [2.63, 2.8, 2.8, 2.81, 2.82, 2.82, 2.82, 3.09, 3.1], "Si": [2.71, 2.72, 2.72]}, "largest_move_of_a_host_atom_Å": 0.27, "the_cell's_moment_μB": 0, "highest_filled_orbital": {"eV": 2.64, "percent_on_the_guest": 54}, "lowest_empty_orbital": {"eV": 5.42, "percent_on_the_guest": 12}}, "-3": {"nearest_atoms_Å": {"Si": [2.46, 2.71, 2.9, 3.04], "N": [2.7, 2.74, 2.77, 2.86, 2.88, 3.02, 3.02, 3.03]}, "largest_move_of_a_host_atom_Å": 1.23, "the_cell's_moment_μB": 0, "highest_filled_orbital": {"eV": 2.48, "percent_on_the_guest": 38}, "lowest_empty_orbital": {"eV": 4.88, "percent_on_the_guest": 22}}, "-5": {"nearest_atoms_Å": {"Si": [2.53, 2.59, 2.72, 2.89], "N": [2.67, 2.78, 2.81, 2.89, 2.92, 3.05, 3.05, 3.05]}, "largest_move_of_a_host_atom_Å": 1.64, "the_cell's_moment_μB": 0, "highest_filled_orbital": {"eV": 2.9, "percent_on_the_guest": 10}, "lowest_empty_orbital": {"eV": 4.71, "percent_on_the_guest": 28}}}}, "HSE06": {"moments_and_shares": "Hirshfeld's and Voronoi's, in our DFT code", "by_charge": {"+1": {"nearest_atoms_Å": {"N": [2.23, 2.65, 2.65, 2.65, 2.72, 2.72, 2.72]}, "largest_move_of_a_host_atom_Å": 0.05, "the_cell's_moment_μB": 0, "highest_filled_orbital": {"eV": -0.06, "percent_on_the_guest": 23}, "lowest_empty_orbital": {"eV": 4.56, "percent_on_the_guest": 41}}, "0": {"nearest_atoms_Å": {"N": [2.4, 2.76, 2.76, 2.76, 2.78, 2.78, 2.78], "Si": [2.8, 2.8, 2.81]}, "largest_move_of_a_host_atom_Å": 0.13, "the_cell's_moment_μB": 1, "moment_on_the_guest_μB": 0.43, "highest_filled_orbital": {"eV": 3.13, "percent_on_the_guest": 42}, "lowest_empty_orbital": {"eV": 4.4, "percent_on_the_guest": 42}}, "-1": {"nearest_atoms_Å": {"N": [2.64, 2.81, 2.81, 2.81, 2.83, 2.83, 2.83, 3.09, 3.09], "Si": [2.7, 2.72, 2.72]}, "largest_move_of_a_host_atom_Å": 0.29, "the_cell's_moment_μB": 0, "highest_filled_orbital": {"eV": 2.93, "percent_on_the_guest": 41}, "lowest_empty_orbital": {"eV": 6.17, "percent_on_the_guest": 7}}, "-3": {"nearest_atoms_Å": {"Si": [2.48, 2.72, 2.92, 3.05], "N": [2.69, 2.74, 2.78, 2.86, 2.87, 3.0, 3.03, 3.04]}, "largest_move_of_a_host_atom_Å": 1.22, "the_cell's_moment_μB": 0, "highest_filled_orbital": {"eV": 2.88, "percent_on_the_guest": 30}, "lowest_empty_orbital": {"eV": 5.73, "percent_on_the_guest": 14}}, "-5": {"nearest_atoms_Å": {"Si": [2.56, 2.62, 2.74, 2.9], "N": [2.65, 2.8, 2.8, 2.89, 2.9, 3.02, 3.04, 3.08]}, "largest_move_of_a_host_atom_Å": 1.64, "the_cell's_moment_μB": 0, "highest_filled_orbital": {"eV": 3.2, "percent_on_the_guest": 6}, "lowest_empty_orbital": {"eV": 5.58, "percent_on_the_guest": 16}}}}, "DD-RSH-CAM": {"moments_and_shares": "Hirshfeld's and Voronoi's, in our DFT code", "by_charge": {"+1": {"nearest_atoms_Å": {"N": [2.24, 2.64, 2.64, 2.65, 2.72, 2.72, 2.72]}, "largest_move_of_a_host_atom_Å": 0.05, "the_cell's_moment_μB": 0, "highest_filled_orbital": {"eV": -0.09, "percent_on_the_guest": 12}, "lowest_empty_orbital": {"eV": 5.84, "percent_on_the_guest": 40}}, "0": {"nearest_atoms_Å": {"N": [2.41, 2.76, 2.76, 2.76, 2.77, 2.77, 2.77], "Si": [2.81, 2.81, 2.82]}, "largest_move_of_a_host_atom_Å": 0.12, "the_cell's_moment_μB": 1, "moment_on_the_guest_μB": 0.43, "highest_filled_orbital": {"eV": 3.6, "percent_on_the_guest": 43}, "lowest_empty_orbital": {"eV": 5.73, "percent_on_the_guest": 41}}, "-1": {"nearest_atoms_Å": {"N": [2.63, 2.82, 2.82, 2.82, 2.82, 2.82, 2.82, 3.08, 3.09], "Si": [2.72, 2.73, 2.73]}, "largest_move_of_a_host_atom_Å": 0.28, "the_cell's_moment_μB": 0, "highest_filled_orbital": {"eV": 3.45, "percent_on_the_guest": 42}, "lowest_empty_orbital": {"eV": 7.34, "percent_on_the_guest": 6}}, "-3": {"nearest_atoms_Å": {"Si": [2.48, 2.75, 2.95], "N": [2.68, 2.75, 2.79, 2.86, 2.86, 3.0, 3.01, 3.05, 3.06]}, "largest_move_of_a_host_atom_Å": 1.22, "the_cell's_moment_μB": 0, "highest_filled_orbital": {"eV": 3.28, "percent_on_the_guest": 31}, "lowest_empty_orbital": {"eV": 6.86, "percent_on_the_guest": 14}}, "-5": {"nearest_atoms_Å": {"Si": [2.53, 2.72, 2.76, 2.9], "N": [2.65, 2.77, 2.82, 2.86, 2.89, 3.02, 3.05, 3.06]}, "largest_move_of_a_host_atom_Å": 1.63, "the_cell's_moment_μB": 0, "highest_filled_orbital": {"eV": 3.44, "percent_on_the_guest": 10}, "lowest_empty_orbital": {"eV": 6.74, "percent_on_the_guest": 17}}}}}, "structure": {"host": {"relaxed_in": "r²SCAN", "relaxed_by": "our DFT code", "cell": {"a": 7.753, "c": 5.62}, "sites": [["Si", "6c", 0.082, 0.5124, 0], ["Si", "6c", 0.0863, 0.8328, 0.2922], ["N", "2a", 0, 0, 0.2929], ["N", "2b", "1/3", "2/3", 0.9444], ["N", "6c", 0.0034, 0.6852, 0.0387], ["N", "6c", 0.0456, 0.3902, 0.2727]], "starting_structure": "a calculated one from the Materials Project"}, "defect_in_r²SCAN": {"supercell_vectors_Å": [[3.876, -6.714, 5.62], [-7.753, 0.0, 5.62], [-3.876, -6.714, -5.62]], "the_16_nearest_atoms_from_the_guest_by_charge_Å": {"+1": [["N", 0.0, 0.0, 2.24], ["N", 2.18, -0.07, -1.52], ["N", -1.16, -1.85, -1.52], ["N", -1.03, 1.93, -1.52], ["N", 1.27, -2.4, -0.05], ["N", 1.44, 2.31, -0.05], ["N", -2.72, 0.1, -0.05], ["Si", 2.56, -1.22, -0.25], ["Si", -2.34, -1.61, -0.25], ["Si", -0.23, 2.84, -0.25], ["N", 2.74, -0.4, 1.3], ["N", -1.72, -2.17, 1.3], ["N", -1.02, 2.58, 1.3], ["Si", 1.61, -0.67, 2.58], ["Si", -1.39, -1.05, 2.58], ["Si", -0.22, 1.73, 2.58]], "0": [["N", 0.0, 0.0, 2.41], ["N", -2.76, 0.11, -0.04], ["N", 1.47, 2.33, -0.04], ["N", 1.29, -2.44, -0.05], ["N", -1.21, -1.96, -1.55], ["N", 2.31, -0.07, -1.55], ["N", -1.1, 2.03, -1.55], ["Si", 2.52, -1.2, -0.23], ["Si", -2.3, -1.58, -0.23], ["Si", -0.22, 2.78, -0.23], ["N", 2.73, -0.4, 1.33], ["N", -1.71, -2.16, 1.33], ["N", -1.02, 2.57, 1.33], ["Si", 1.6, -0.67, 2.62], ["Si", -1.38, -1.05, 2.62], ["Si", -0.22, 1.72, 2.62]], "-1": [["N", 0.0, 0.0, 2.63], ["Si", 2.44, -1.16, -0.14], ["Si", -2.24, -1.53, -0.14], ["Si", -0.21, 2.71, -0.14], ["N", 1.29, -2.49, 0.03], ["N", -2.8, 0.13, 0.03], ["N", 1.51, 2.36, 0.03], ["N", -1.25, -2.04, -1.51], ["N", 2.39, -0.05, -1.51], ["N", -1.15, 2.1, -1.5], ["N", 2.72, -0.39, 1.42], ["N", -1.7, -2.16, 1.42], ["N", -1.03, 2.56, 1.42], ["Si", 0.3, -2.82, -1.34], ["Si", 2.29, 1.68, -1.34], ["Si", -2.6, 1.15, -1.34]], "-3": [["Si", -0.05, 2.45, -0.25], ["N", 0.27, -0.18, 2.68], ["Si", -2.05, -1.77, 0.04], ["N", -0.99, -2.21, -1.29], ["N", -2.76, -0.18, 0.2], ["N", 1.79, 2.22, 0.18], ["N", 2.58, -0.28, -1.25], ["Si", -2.53, 0.96, -1.06], ["N", 1.52, -2.6, 0.24], ["N", -0.66, 2.46, 1.63], ["N", -1.71, 2.38, -0.77], ["Si", 0.17, 1.62, -2.57], ["N", 0.26, -0.14, -3.04], ["Si", 2.79, -1.4, 0.05], ["Si", -1.09, -1.18, -2.73], ["Si", 2.58, 1.49, -1.14]], "-5": [["Si", 0.03, 2.53, -0.16], ["Si", -1.94, -1.73, -0.02], ["N", 0.37, -0.21, 2.64], ["Si", -2.18, 1.02, -1.26], ["N", -2.77, -0.18, 0.08], ["N", -0.91, -2.28, -1.36], ["N", 1.89, 2.18, 0.17], ["Si", -0.1, 1.54, -2.44], ["N", 2.61, -0.29, -1.29], ["N", 0.25, -0.19, -3.03], ["N", 1.58, -2.6, 0.2], ["N", -1.75, 2.48, -0.31], ["N", -0.5, 2.51, 1.7], ["N", -1.35, -2.39, 1.54], ["Si", 2.86, -1.43, -0.02], ["Si", 2.61, 1.47, -1.2]]}}}, "notes": {"on all the methods": ["Charges from +3 to −5 were calculated, in a supercell of 84 atoms whose images lie 9.6 Å apart. There, at one mean-value k-point, away from Γ, VASP relaxed 97 defect structures with PBEsol, and then, with r²SCAN, the best at each charge that the defect held. A relaxation stops, often at its first step in the second functional, once it is predicted to gain under 4 meV more in the first or 8 meV in the second (16 after its first step), and that gain is counted. One that runs out of steps may have up to 50 meV left. The size correction (after Kumagai and Oba) uses a static permittivity of 7.6 to 7.8 by axis. Of the structures in PBEsol, 44 began from random places, at charges of +1, 0, −1, −2 and −3. Where PBEsol left other forms near the best there, the lowest few were relaxed in r²SCAN too. Last, four in PBEsol began from the best structure of a nearby charge. That stage, with its finds carried to nearby charges, lowered the first supercell's own state by 0.12 eV at −3, 0.90 eV at −4 and 1.65 eV at −5. Since the first supercell's size can decide between close structures, two more of them, at a charge of −3, were relaxed in r²SCAN in a larger one too. No clearly lower state came of that.", "Only its likeliest places and some random ones were calculated, so a lower one may have been missed.", "A guest that takes a host atom's site, and leaves that atom between the others, can count as this defect too, but the search often misses such forms. The values aren't compared with those of the two as separate defects, which may cost less.", "Only the nearest neighbours are listed, so longer bonds may be left out.", "Every value leaves out spin–orbit coupling, which in r²SCAN hardly changes the host's gap. It is strong in the 5d shell of Au, so any level or spin that involves that shell is less sure.", "The host was relaxed with its symmetry kept. On a coarser k-mesh that both codes took, VASP's gap with the supercell's PAW files differs from our DFT code's in HSE06 by +0.006 eV (+0.1%), and in DD-RSH-CAM by +0.043 eV (+0.6%). The conduction-band bottom is set by our DFT code's gap, so depths below it from VASP's cells would change by as much against VASP's own.", "DD-RSH-CAM's share of exact exchange comes from the electronic permittivity in r²SCAN, and wasn't made self-consistent. Fitted to the screening in the random-phase approximation on r²SCAN's bands, its inverse range is 1.46 Å⁻¹.", "The search can still miss a lower structure. In 91 settled defects of a random sample, twelve further random starting structures at each charge that they held lowered the least energy at some Fermi level by over 0.1 eV in 11, in r²SCAN's first supercell. The median of those falls was 0.4 eV (17% of the gap), and the largest 1.9 eV. Counting unstable charges too, 27 of 424 states fell by over 0.1 eV. This record's values include no such further random structures.", "At a charge of −3, the stage with random starts replaced the search's earlier state, for a gain of under 0.5 eV. That earlier state may not have gone on to any larger supercell or hybrid, where it could be the lower. ", "To scale any error here, 0.1 eV is 1.6% of this crystal's gap in HSE06. The tests and other runs of ours that the methods' notes cite mostly used earlier builds of the programs."], "on r²SCAN": ["Aligned by the mean electrostatic potential, HSE06's valence-band top lies 0.71 eV below r²SCAN's, and its conduction-band bottom 0.09 eV above r²SCAN's, whose gap is 5.33 eV with the supercell's settings. Unless it is said below, a deep level stays put while those edges move, so its depth changes by that edge's shift.", "With r²SCAN, VASP also relaxed the states that are stable or nearly so in a larger supercell, of 168 atoms whose images lie 13.4 Å apart, and corrected them likewise. That changed their energies by −0.01 eV at +1, 0.00 eV at 0, +0.01 eV at −1, +0.05 eV at −2, +0.11 eV at −3, +0.26 eV at −4 and +0.39 eV at −5. The results include those changes, while the structures and the relaxation that follows a capture are the first cell's. Any other charge takes the change of the nearest one that was repeated. Counting from the valence-band top, the first cell alone gave (+1/0) at 3.55 eV; (0/−1) at 3.86 eV; (−1/−5) at 5.89 eV. A still larger cell might move (−3/−5) by up to as much again, either way.", "The level (−1/−3) takes more than one electron at once (negative U), and there the charge −2 lies 0.20 eV higher. The level (−3/−5) takes more than one electron at once, but there the charge −4 lies 0.07 eV higher, so near that a negative U isn't shown.", "At a charge of +1, it has 7 N at 2.24 to 2.72 Å. At a charge of 0, with one unpaired electron and 53% of the atoms' spin on one Au, it has 7 N at 2.41 to 2.78 Å and 3 Si at 2.80 Å. At a charge of −1, it has 10 N at 2.63 to 3.10 Å and 6 Si at 2.71 to 3.14 Å. At a charge of −3, it has 3 Si at 2.46 to 2.90 Å and 5 N at 2.70 to 2.88 Å, and one N atom has moved 1.2 Å away from it. At a charge of −5, it has 4 Si at 2.53 to 2.89 Å and 9 N at 2.67 to 3.07 Å, and one N atom has moved 1.6 Å off its site.", "At a charge of 0 the defect can capture a hole from the valence-band top, which frees 3.56 eV. The atoms then move, by 1.4 amu^½ Å in mass-weighted distance, and give 0.82 eV to phonons, so the emission peaks at 2.73 eV. Of that relaxation, 0.25 eV is the correction for the cell's size, mostly for the ions' polarisation beyond it. The motion and its forces are only those within the cell. By the forces that set off that motion, the phonons' mean energy is 72 meV, and so the Huang–Rhys factor is 11. That makes the band 0.57 eV wide at half its height in the cold, and 0.61 eV at 300 K. The two states' parabolas cross 2.3 eV up, which is the classical barrier to capture without light. Any error in HSE06's gap passes into these energies. Stiff modes rule the phonons' mean energy, so the Huang–Rhys factor is a lower bound. This isn't the light of a transition within Au's own d or f shells, which wasn't calculated. The hole is taken from its band's edge, though by this method it first traps itself in this crystal, by perhaps 0.29 eV, which would lower the zero-phonon line by as much. In our tests of an earlier version of this method in GaN, emission peaks were 0.15 to 0.9 eV too low, or 4 to 26% of its gap.", "Where Au has a partly filled d or f shell, its levels are less sure, since r²SCAN misplaces such a shell. That near the conduction-band bottom, and at so high a charge, (−1/−3) and (−3/−5) may not lie in the gap at all, given the error of the correction for the cell's size. At a charge of −5 the correction for the cell's size is 3.5 eV. It takes the charge as a point, and hasn't been tested here at so high a charge, so what rests on that state is less sure than usual. The search stops at a charge of −5, though the defect may have room for more electrons. So a level may be missing, and the formation energy too high where the Fermi level is high.", "With the Fermi level at the valence-band top, the formation energy is 2.77 eV at a charge of +3. By these runs that charge is never stable, and in a larger cell the defect may not keep it.", "The size correction reaches 3.5 eV in the first supercell, so the energy at a charge of −4 and −5 is less sure. By this method, the last electron at a charge of −3 and −5 is bound hardly more deeply, if at all, than one that traps itself in the perfect crystal, which gains 0.35 eV with its self-interaction avoided. So it may belong or pass to the host, and those charges may not be stable. HSE06 often makes so wide a gap too narrow, by a few tenths of an eV or, in the widest, by over 2 eV, so levels may lie further from one edge or both than is given, and one just inside the true gap may be missed. The edges' error also passes into the formation energies of charged states, and of those with a shallow or localised carrier.", "The chemical potentials rest on energies at 0 K in r²SCAN, by our DFT code, of the elements, the host and any competing phases, each relaxed within its symmetry and searched for lower magnetic states in small cells. Those phases were picked from lists of known and predicted crystals by earlier calculations and learned potentials' estimates, so one may have been missed. Unmeasured cells that seem to be only the host with a little of the guest weren't counted."], "on HSE06": ["Our DFT code then relaxed the perfect cell and eight of the defect's structures in HSE06, on the same lattice. The perfect cell's atoms moved by up to 0.01 Å, which gained 0.01 eV, and the defect's structures were given the same moves beforehand. The valence-band top and the gap of 6.13 eV are HSE06's by our DFT code for the crystal's own cell, whose atoms were relaxed likewise, but on a k-mesh and with its symmetry kept. That hardly changed the gap.", "At each structure's end our DFT code searched for a lower electronic state, with the net spin free. The atoms were held in that search, so it can miss a state that is lower only once they have moved. For the states that count it found none more than 0.03 eV lower.", "With r²SCAN, VASP also relaxed the states that are stable or nearly so in a larger supercell, of 168 atoms whose images lie 13.4 Å apart, and corrected them likewise. That changed their energies by −0.01 eV at +1, 0.00 eV at 0, +0.01 eV at −1, +0.05 eV at −2, +0.11 eV at −3, +0.26 eV at −4 and +0.39 eV at −5. HSE06 wasn't run in that cell, and its energies at those charges are given the same changes. A still larger cell might move a level by up to as much again, either way. Any other charge takes the change of the nearest one that was repeated.", "As the Fermi level rises through the gap, the defect's charge goes from +1 to 0, then −1, then −3, then −5. (+1/0) lies 3.63 eV above the valence-band top and 2.50 eV below the conduction-band bottom. (0/−1) lies 3.89 eV above the valence-band top and 2.24 eV below the conduction-band bottom. (−1/−3) lies 5.81 eV above the valence-band top and 0.32 eV below the conduction-band bottom. It takes more than one electron at once (negative U), and there the charge −2 lies 0.25 eV higher. (−3/−5) lies 5.93 eV above the valence-band top and 0.21 eV below the conduction-band bottom. It takes more than one electron at once, but there the charge −4 lies 0.03 eV higher, so near that a negative U isn't shown.", "Counting from the valence-band top, the study from r²SCAN's energies, in the same gap, has (+1/0) at 3.56 eV; (0/−1) at 3.87 eV; (−1/−3) at 5.96 eV; (−3/−5) at 6.02 eV.", "At a charge of +1, it has 7 N at 2.23 to 2.72 Å. At a charge of 0, with one unpaired electron and 43% of the atoms' spin on one Au, it has 7 N at 2.40 to 2.78 Å and 3 Si at 2.80 Å. At a charge of −1, it has 10 N at 2.64 to 3.10 Å and 9 Si at 2.70 to 3.20 Å. At a charge of −3, it has 3 Si at 2.48 to 2.92 Å and 6 N at 2.69 to 3.00 Å, and one N atom has moved 1.2 Å away from it. At a charge of −5, it has 4 Si at 2.56 to 2.90 Å and 9 N at 2.65 to 3.08 Å, and one N atom has moved 1.6 Å off its site.", "The defect's own relaxation in HSE06 gained 0.47 eV at +3, 0.01 eV at +1, 0.01 eV at 0, 0.01 eV at −1, 0.01 eV at −2, 0.01 eV at −3, 0.03 eV at −4 and 0.02 eV at −5.", "At a charge of 0 the defect can capture a hole from the valence-band top, which frees 3.63 eV. The atoms then move, by 1.3 amu^½ Å in mass-weighted distance, and give 0.88 eV to phonons, so the emission peaks at 2.75 eV. Of that relaxation, 0.26 eV is the correction for the cell's size, mostly for the ions' polarisation beyond it. The motion and its forces are only those within the cell. By the forces that set off that motion, the phonons' mean energy is 75 meV, and so the Huang–Rhys factor is 12. That makes the band 0.60 eV wide at half its height in the cold, and 0.64 eV at 300 K. The two states' parabolas cross 2.2 eV up, which is the classical barrier to capture without light. Any error in HSE06's gap passes into these energies. Stiff modes rule the phonons' mean energy, so the Huang–Rhys factor is a lower bound. This isn't the light of a transition within Au's own d or f shells, which wasn't calculated. This hybrid's light, as it's calculated here, wasn't checked against measurement.", "Where Au has a partly filled d or f shell, its levels are less sure, since its starting structures and spins come from semilocal functionals, and a hybrid too can misplace such a shell. That near the conduction-band bottom, and at so high a charge, (−3/−5) may not lie in the gap at all, given the error of the correction for the cell's size. At a charge of −5 the correction for the cell's size is 5.1 eV. It takes the charge as a point, and hasn't been tested here at so high a charge, so what rests on that state is less sure than usual. The search stops at a charge of −5, though the defect may have room for more electrons. So a level may be missing where the Fermi level is high.", "In the study in r²SCAN, the last electron at a charge of −3 and −5 is bound hardly more deeply, if at all, than one that traps itself in the perfect crystal, which gains 0.35 eV with its self-interaction avoided. So it may belong or pass to the host, and those charges may not be stable. HSE06 often makes so wide a gap too narrow, by a few tenths of an eV or, in the widest, by over 2 eV, so levels may lie further from one edge or both than is given, and one just inside the true gap may be missed."], "on DD-RSH-CAM": ["Our DFT code then relaxed the perfect cell and eight of the defect's structures in DD-RSH-CAM, on the same lattice. The perfect cell's atoms moved by up to 0.02 Å, which gained 0.04 eV, and the defect's structures were given the same moves beforehand. The valence-band top and the gap of 7.26 eV are DD-RSH-CAM's by our DFT code for the crystal's own cell, whose atoms were relaxed likewise, but on a k-mesh and with its symmetry kept. That widened the gap by 0.02 eV. DD-RSH-CAM's share of exact exchange falls from 100% at short range to 25% at long range, which is the inverse of the crystal's electronic permittivity, and is half way between at 0.3 Å.", "At each structure's end our DFT code searched for a lower electronic state, with the net spin free. The atoms were held in that search, so it can miss a state that is lower only once they have moved. For the states that count it found none more than 0.03 eV lower.", "With r²SCAN, VASP also relaxed the states that are stable or nearly so in a larger supercell, of 168 atoms whose images lie 13.4 Å apart, and corrected them likewise. That changed their energies by −0.01 eV at +1, 0.00 eV at 0, +0.01 eV at −1, +0.05 eV at −2, +0.11 eV at −3, +0.26 eV at −4 and +0.39 eV at −5. DD-RSH-CAM wasn't run in that cell, and its energies at those charges are given the same changes. A still larger cell might move a level by up to as much again, either way. Any other charge takes the change of the nearest one that was repeated.", "As the Fermi level rises through the gap, the defect's charge goes from +1 to 0, then −1, then −3, then −5. (+1/0) lies 4.47 eV above the valence-band top and 2.80 eV below the conduction-band bottom. (0/−1) lies 4.77 eV above the valence-band top and 2.49 eV below the conduction-band bottom. (−1/−3) lies 6.55 eV above the valence-band top and 0.71 eV below the conduction-band bottom. It takes more than one electron at once (negative U), and there the charge −2 lies 0.30 eV higher. (−3/−5) lies 6.67 eV above the valence-band top and 0.59 eV below the conduction-band bottom. It takes more than one electron at once, but there the charge −4 lies 0.09 eV higher, so near that a negative U isn't shown.", "Counting from the valence-band top, the study from r²SCAN's energies, in HSE06's gap of 6.1 eV, has (+1/0) at 3.56 eV; (0/−1) at 3.87 eV; (−1/−3) at 5.96 eV; (−3/−5) at 6.02 eV. That puts (+1/0) 2.57 eV, (0/−1) 2.26 eV, (−1/−3) 0.18 eV and (−3/−5) 0.11 eV below HSE06's conduction-band bottom.", "At a charge of +1, it has 7 N at 2.24 to 2.72 Å. At a charge of 0, with one unpaired electron and 43% of the atoms' spin on one Au, it has 7 N at 2.41 to 2.77 Å and 3 Si at 2.81 Å. At a charge of −1, it has 10 N at 2.63 to 3.09 Å and 9 Si at 2.72 to 3.19 Å. At a charge of −3, it has 3 Si at 2.48 to 2.95 Å and 7 N at 2.68 to 3.01 Å, and one N atom has moved 1.2 Å away from it. At a charge of −5, it has 4 Si at 2.53 to 2.90 Å and 9 N at 2.65 to 3.08 Å, and one N atom has moved 1.6 Å off its site.", "At a charge of +3 it can rearrange, but the best such structure that was found misses being stable by 0.44 eV where it comes nearest: it has 4 N at 2.10 to 2.30 Å and 1 Si at 2.50 Å.", "The defect's own relaxation in DD-RSH-CAM gained 0.64 eV at +3, 0.01 eV at +1, 0.01 eV at 0, 0.01 eV at −1, 0.01 eV at −2, 0.03 eV at −3, 0.04 eV at −4 and 0.07 eV at −5.", "At a charge of 0 the defect can capture a hole from the valence-band top, which frees 4.47 eV. The atoms then move, by 1.3 amu^½ Å in mass-weighted distance, and give 0.84 eV to phonons, so the emission peaks at 3.62 eV. Of that relaxation, 0.26 eV is the correction for the cell's size, mostly for the ions' polarisation beyond it. The motion and its forces are only those within the cell. By the forces that set off that motion, the phonons' mean energy is 77 meV, and so the Huang–Rhys factor is 11. That makes the band 0.60 eV wide at half its height in the cold, and 0.63 eV at 300 K. The two states' parabolas cross 3.9 eV up, which is the classical barrier to capture without light. Any error in DD-RSH-CAM's gap passes into these energies. Stiff modes rule the phonons' mean energy, so the Huang–Rhys factor is a lower bound. This isn't the light of a transition within Au's own d or f shells, which wasn't calculated. This hybrid's light, as it's calculated here, wasn't checked against measurement.", "Where Au has a partly filled d or f shell, its levels are less sure, since its starting structures and spins come from semilocal functionals, and a hybrid too can misplace such a shell. At a charge of −5 the correction for the cell's size is 5.1 eV. It takes the charge as a point, and hasn't been tested here at so high a charge, so what rests on that state is less sure than usual. The search stops at a charge of −5, though the defect may have room for more electrons. So a level may be missing where the Fermi level is high.", "In the study in r²SCAN, the last electron at a charge of −3 and −5 is bound hardly more deeply, if at all, than one that traps itself in the perfect crystal, which gains 0.35 eV with its self-interaction avoided. So it may belong or pass to the host, and those charges may not be stable."]}, "run_times": ["HSE06 single point, with a search for lower states, in our DFT code, 2 runs (84 to 85 atoms): 105 to 182 s each on 8 vCPUs (AMD EPYC, Intel Xeon).", "HSE06 relaxation, with a search for lower states, in our DFT code, 9 runs (84 to 85 atoms): 106 to 1,081 s each on 8 vCPUs (AMD EPYC, Intel Xeon).", "HSE06 band edges of the host in our DFT code (28 atoms): 16 s on 16 vCPUs (AMD EPYC).", "HSE06 relaxation of the host's own cell in our DFT code (28 atoms): 45 s on 8 vCPUs (AMD EPYC).", "HSE06 band edges of the host in our DFT code (28 atoms): 135 s on 8 vCPUs (Intel Xeon).", "DD-RSH-CAM single point, with a search for lower states, in our DFT code, 2 runs (84 to 85 atoms): 237 to 335 s each on 8 vCPUs (AMD EPYC, Intel Xeon).", "DD-RSH-CAM relaxation, with a search for lower states, in our DFT code, 9 runs (84 to 85 atoms): 117 to 3,383 s each on 8 vCPUs (AMD EPYC, Intel Xeon).", "DD-RSH-CAM band edges of the host in our DFT code (28 atoms): 34 s on 16 vCPUs (AMD EPYC).", "DD-RSH-CAM relaxation of the host's own cell in our DFT code (28 atoms): 90 s on 8 vCPUs (AMD EPYC).", "DD-RSH-CAM band edges of the host in our DFT code (28 atoms): 92 s on 8 vCPUs (AMD EPYC).", "HSE06 single point of a reference in our DFT code (1 atoms): 36 s on 8 vCPUs (AMD EPYC).", "r²SCAN single point, with a search for lower states, in our DFT code, 6 runs (84 to 85 atoms): 33 to 155 s each on 8 vCPUs (AMD EPYC, Intel Xeon).", "r²SCAN single point of a reference in our DFT code (1 atoms): 6 s on 8 vCPUs (Intel Xeon).", "G₀W₀ of the host in our DFT code (28 atoms): 11 s on 16 vCPUs (AMD EPYC).", "G₀W₀ of a doped supercell in our DFT code, 4 runs (85 atoms): 57 to 642 s each on 16 vCPUs (AMD EPYC, Intel Xeon)."]}